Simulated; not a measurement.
{"formula": "Mg3In2S6", "space_group": "P3m1", "property": "Bader charges", "method": {"name": "r²SCAN+rVV10, with Bader's analysis of the density", "program": "our DFT code", "known_error": "In our tests on over 100 crystals, our DFT code's and VASP's mean charges of an element differed by 0.01 e in the median, and by about 0.3 e at most, in perchlorates, where our DFT code's match a calculation with all the electrons."}, "notes": ["Sites are numbered by element in the order of the structure's list, and are given only where an element's atoms differ by 0.05 e or more.", "A Bader charge is not an oxidation state: in a salt it's usually smaller, and in an alloy it also counts how the atoms share the space.", "Our own script averages the atoms' charges, and gives any maximum of the density on a bond between two like atoms of a non-metal or metalloid to those atoms.", "The remaining notes are on the crystal's structure and ground state.", "The gap in r²SCAN+rVV10 is typically 20 to 30% too narrow, by our tests."], "structure": {"cell": {"a": 4.072, "c": 17.593}, "sites": [["Mg", "1a", 0, 0, 0], ["Mg", "1a", 0, 0, 0.3952], ["Mg", "1b", "1/3", "2/3", 0.5726], ["In", "1b", "1/3", "2/3", 0.1909], ["In", "1c", "2/3", "1/3", 0.7864], ["S", "1a", 0, 0, 0.2218], ["S", "1a", 0, 0, 0.5363], ["S", "1a", 0, 0, 0.8636], ["S", "1b", "1/3", "2/3", 0.0452], ["S", "1b", "1/3", "2/3", 0.3572], ["S", "1b", "1/3", "2/3", 0.7146]], "relaxed_in": "r²SCAN+rVV10", "starting_structure": "a calculated one from the Alexandria database"}, "values": {"mean_charges_e": {"Mg": 1.68, "In": 1.43, "S": -1.31}, "charges_of_unlike_sites_e": {"In1": 1.4, "In2": 1.45, "S1": -0.94, "S2": -1.67, "S3": -1.18, "S4": -1.47, "S5": -1.52, "S6": -1.11}, "mean_basin_volumes_Å3": {"Mg": 6.3, "In": 16.8, "S": 33.4}}, "ground_state": {"method": "r²SCAN+rVV10", "program": "our DFT code", "energy_above_hull_meV_per_atom": 106, "magnetic_order": "none"}, "run_times": {"this_property": ["Our DFT code, r²SCAN+rVV10 single point with Bader charges (11 atoms, 225 k-points): 28 s on 4 vCPUs (AMD EPYC)."]}}